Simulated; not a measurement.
{"material": "amorphous Ga₀.₉Er₀.₁O₁.₀₉N₀.₂₇ on GaN", "family": "amorphous insulators on GaN and silicon carbide", "design": {"channel": "GaN", "host": "Ga", "guest": "Er", "share": 0.1, "nitrogen": 0.2}, "what": "one periodic stack of amorphous Ga₀.₉Er₀.₁O₁.₀₉N₀.₂₇ and GaN(0001), with two interfaces", "formula": "Er6Ga171H18N137O69", "method": "Quenched from the melt with the learned potential PET-MAD, and partly relaxed in r²SCAN (our DFT code) with the channel's inner planes held. The barriers use this stack's line-up, HSE06 edges for the channel, and dielectric-dependent PBE0 edges for the vibrating glass. The channel is two mirrored halves, whose backs are capped with hydrogen and face each other across a gap.", "check_against_measurements": {"summary": "Barriers for holes were compared with 18 photoemission values from three groups, mostly of simple oxides on GaN. A change of insulator within one group's values was 0.63 eV off, against 1.03 eV for predicting no change, but among the metal oxides alone it was hardly better than predicting no change. Barriers for electrons failed the same check (1.6 eV off, no better than no change), and oxynitrides, the interface's own dipole and the other properties are unchecked.", "properties": {"barrier for holes": {"bar": "missed, with an error in a change of 0.63 eV, where 0.5 was allowed and predicting no change gives 1.03", "least_change_taken_as_resolved": "0.65 eV"}}, "failed": {"barrier for electrons": "an error in a change of 1.63 eV, against a bar of 0.50 and 1.60 for predicting no change"}}, "known_limit": "Against 12 measured cases on GaN and SiC, ten of this method's conduction edges were within about 0.8 eV, as often high as low. MgO's was about 3 eV too low, and that of an oxide of Al and Ti 1.5 eV too high. So a change in the barrier for electrons between insulators was no better than predicting none. Where our DFT code holds a lanthanide's 4f shell in the core, it uses pslibrary's PAW files with an added f projector. That projector was set by agreement with VASP, so a repeat in VASP isn't wholly independent.", "caveats": ["The learned potential treated Er as Y. DFT has Er with its 4f shell in the core, so the edges leave out any 4f levels.", "By our own rule, a cell is partly crystallised if its cations' strongest Bragg peak is over half a perfect crystal's. Glassy ones have 0.15 to 0.4 of it, and some lie between.", "The hybrid's gaps of these glasses can miss those of real films by about 2 eV either way. Silica's is 9.9 eV against a measured 8.9 (Afanas'ev and Stesmans, 2000), and MgO's barriers on GaN are 2.3 eV for holes and 0.1 for electrons, against a measured 1.2 and 2.8 (Supardan and colleagues, 2019)."], "against_photoemission": "This very pair wasn't compared. In the check's Ga₂O₃ on GaN, the insulator's conduction edge over the channel's valence edge is 0.38 eV below one group's measured value, and the barrier for holes is within 0.1 eV of one group's measured value. Nitrogen moves the valence edge, and this design may miss by another amount.", "quench_ps": 13.8, "partly_crystallised": false, "strongest_bragg_peak_of_the_cations": 0.216, "barriers_ev": {"electrons": 0.494, "holes": 0.242}, "r2scan_gap_at_one_k_point_ev": 1.419, "largest_force_left_ev_angstrom": 0.063, "structure_from_learned_potential": {"lattice_angstrom": [[9.567, 5.524, 0.0], [-9.567, 5.524, 0.0], [0.0, 0.0, 48.421]], "sites_fractional": [["Ga", 0.0065, 0.5013, 0.5762], ["Ga", 0.1704, 0.8293, 0.578], ["Ga", 0.0035, 0.9971, 0.5792], ["Ga", 0.1712, 0.3301, 0.5819], ["Ga", 0.3393, 0.6638, 0.5765], ["Ga", 0.3359, 0.1616, 0.5808], ["Ga", 0.5032, 0.496, 0.5813], ["Ga", 0.6703, 0.8307, 0.5775], ["Ga", 0.5061, 0.0003, 0.5769], ["Ga", 0.6765, 0.3367, 0.58], ["Ga", 0.8363, 0.6657, 0.5781], ["Ga", 0.8392, 0.1684, 0.5798], ["N", 0.1735, 0.6667, 0.5646], ["N", 0.3362, 0.9981, 0.5659], ["N", 0.1707, 0.1637, 0.567], ["N", 0.3359, 0.4932, 0.5664], ["N", 0.505, 0.8329, 0.565], ["N", 0.5041, 0.3293, 0.5678], ["N", 0.6669, 0.6624, 0.5654], ["N", 0.837, 0.001, 0.5664], ["N", 0.6744, 0.1698, 0.5663], ["N", 0.8389, 0.5015, 0.5649], ["N", 0.0049, 0.8325, 0.5661], ["N", 0.0061, 0.3314, 0.5664], ["Ga", 0.1675, 0.667, 0.5248], ["Ga", 0.3334, 0.0004, 0.5256], ["Ga", 0.1675, 0.1667, 0.5264], ["Ga", 0.3335, 0.4977, 0.5261], ["Ga", 0.5007, 0.8333, 0.525], ["Ga", 0.5004, 0.3329, 0.5267], ["Ga", 0.6659, 0.6654, 0.5256], ["Ga", 0.8339, 0.0005, 0.5258], ["Ga", 0.6684, 0.1681, 0.5258], ["Ga", 0.8335, 0.5001, 0.5252], ["Ga", 0.0005, 0.8334, 0.5256], ["Ga", 0.0013, 0.3324, 0.5259], ["N", 0.0, 0.5, 0.5126], ["N", 0.1667, 0.8333, 0.5126], ["N", 0.0, 0.0, 0.5126], ["N", 0.1667, 0.3333, 0.5126], ["N", 0.3333, 0.6667, 0.5126], ["N", 0.3333, 0.1667, 0.5126], ["N", 0.5, 0.5, 0.5126], ["N", 0.6667, 0.8333, 0.5126], ["N", 0.5, 0.0, 0.5126], ["N", 0.6667, 0.3333, 0.5126], ["N", 0.8333, 0.6667, 0.5126], ["N", 0.8333, 0.1667, 0.5126], ["Ga", 0.0, 0.5, 0.4722], ["Ga", 0.1667, 0.8333, 0.4722], ["Ga", 0.0, 0.0, 0.4722], ["Ga", 0.1667, 0.3333, 0.4722], ["Ga", 0.3333, 0.6667, 0.4722], ["Ga", 0.3333, 0.1667, 0.4722], ["Ga", 0.5, 0.5, 0.4722], ["Ga", 0.6667, 0.8333, 0.4722], ["Ga", 0.5, 0.0, 0.4722], ["Ga", 0.6667, 0.3333, 0.4722], ["Ga", 0.8333, 0.6667, 0.4722], ["Ga", 0.8333, 0.1667, 0.4722], ["N", 0.1667, 0.6667, 0.459], ["N", 0.3333, 1.0, 0.459], ["N", 0.1667, 0.1667, 0.459], ["N", 0.3333, 0.5, 0.459], ["N", 0.5, 0.8333, 0.459], ["N", 0.5, 0.3333, 0.459], ["N", 0.6667, 0.6667, 0.459], ["N", 0.8333, 1.0, 0.459], ["N", 0.6667, 0.1667, 0.459], ["N", 0.8333, 0.5, 0.459], ["N", 0.0, 0.8333, 0.459], ["N", 1.0, 0.3333, 0.459], ["Ga", 0.1667, 0.6667, 0.4185], ["Ga", 0.3333, 1.0, 0.4185], ["Ga", 0.1667, 0.1667, 0.4185], ["Ga", 0.3333, 0.5, 0.4185], ["Ga", 0.5, 0.8333, 0.4185], ["Ga", 0.5, 0.3333, 0.4185], ["Ga", 0.6667, 0.6667, 0.4185], ["Ga", 0.8333, 1.0, 0.4185], ["Ga", 0.6667, 0.1667, 0.4185], ["Ga", 0.8333, 0.5, 0.4185], ["Ga", 0.0, 0.8333, 0.4185], ["Ga", 1.0, 0.3333, 0.4185], ["N", 0.0, 0.5, 0.4053], ["N", 0.1667, 0.8333, 0.4053], ["N", 0.0, 0.0, 0.4053], ["N", 0.1667, 0.3333, 0.4053], ["N", 0.3333, 0.6667, 0.4053], ["N", 0.3333, 0.1667, 0.4053], ["N", 0.5, 0.5, 0.4053], ["N", 0.6667, 0.8333, 0.4053], ["N", 0.5, 0.0, 0.4053], ["N", 0.6667, 0.3333, 0.4053], ["N", 0.8333, 0.6667, 0.4053], ["N", 0.8333, 0.1667, 0.4053], ["Ga", 0.0, 0.5, 0.3649], ["Ga", 0.1667, 0.8333, 0.3649], ["Ga", 0.0, 0.0, 0.3649], ["Ga", 0.1667, 0.3333, 0.3649], ["Ga", 0.3333, 0.6667, 0.3649], ["Ga", 0.3333, 0.1667, 0.3649], ["Ga", 0.5, 0.5, 0.3649], ["Ga", 0.6667, 0.8333, 0.3649], ["Ga", 0.5, 0.0, 0.3649], ["Ga", 0.6667, 0.3333, 0.3649], ["Ga", 0.8333, 0.6667, 0.3649], ["Ga", 0.8333, 0.1667, 0.3649], ["N", 0.1667, 0.6667, 0.3517], ["N", 0.3333, 1.0, 0.3517], ["N", 0.1667, 0.1667, 0.3517], ["N", 0.3333, 0.5, 0.3517], ["N", 0.5, 0.8333, 0.3517], ["N", 0.5, 0.3333, 0.3517], ["N", 0.6667, 0.6667, 0.3517], ["N", 0.8333, 1.0, 0.3517], ["N", 0.6667, 0.1667, 0.3517], ["N", 0.8333, 0.5, 0.3517], ["N", 0.0, 0.8333, 0.3517], ["N", 1.0, 0.3333, 0.3517], ["H", 0.3333, 1.0, 0.3306], ["H", 0.1667, 0.1667, 0.3306], ["H", 0.3333, 0.5, 0.3306], ["H", 0.5, 0.8333, 0.3306], ["H", 0.6667, 0.6667, 0.3306], ["H", 0.6667, 0.1667, 0.3306], ["H", 0.8333, 0.5, 0.3306], ["H", 0.0, 0.8333, 0.3306], ["H", 1.0, 0.3333, 0.3306], ["Ga", 0.9969, 0.5014, 0.0018], ["Ga", 0.1672, 0.8358, 0.0014], ["Ga", 0.0, 0.0017, 0.0018], ["Ga", 0.1585, 0.3292, 0.0009], ["Ga", 0.3315, 0.6668, 0.9994], ["Ga", 0.3343, 0.1693, 0.9992], ["Ga", 0.5033, 0.5032, 0.999], ["Ga", 0.6689, 0.837, 0.9977], ["Ga", 0.4997, 0.0028, 0.0004], ["Ga", 0.6709, 0.3384, 0.9991], ["Ga", 0.8327, 0.6669, 0.9985], ["Ga", 0.8308, 0.1679, 0.0022], ["N", 0.1657, 0.6674, 0.0142], ["N", 0.3342, 0.0038, 0.0137], ["N", 0.1678, 0.1675, 0.0136], ["N", 0.3314, 0.4969, 0.0119], ["N", 0.5023, 0.8353, 0.0127], ["N", 0.5022, 0.3357, 0.0121], ["N", 0.6675, 0.6705, 0.012], ["N", 0.8318, 0.0005, 0.0134], ["N", 0.6653, 0.1699, 0.0135], ["N", 0.831, 0.5031, 0.0138], ["N", 0.9972, 0.8331, 0.0135], ["N", 0.9972, 0.3345, 0.0141], ["Ga", 0.1671, 0.667, 0.0539], ["Ga", 0.3337, 0.0007, 0.0537], ["Ga", 0.1675, 0.1667, 0.0538], ["Ga", 0.3336, 0.5, 0.053], ["Ga", 0.5007, 0.8335, 0.0531], ["Ga", 0.5005, 0.3336, 0.053], ["Ga", 0.6672, 0.6676, 0.0529], ["Ga", 0.8323, 0.999, 0.0538], ["Ga", 0.666, 0.1673, 0.0538], ["Ga", 0.8327, 0.5005, 0.0538], ["Ga", 0.9993, 0.8325, 0.0537], ["Ga", 1.0, 0.3337, 0.0543], ["N", 0.0, 0.5, 0.0669], ["N", 0.1667, 0.8333, 0.0669], ["N", 0.0, 0.0, 0.0669], ["N", 0.1667, 0.3333, 0.0669], ["N", 0.3333, 0.6667, 0.0669], ["N", 0.3333, 0.1667, 0.0669], ["N", 0.5, 0.5, 0.0669], ["N", 0.6667, 0.8333, 0.0669], ["N", 0.5, 0.0, 0.0669], ["N", 0.6667, 0.3333, 0.0669], ["N", 0.8333, 0.6667, 0.0669], ["N", 0.8333, 0.1667, 0.0669], ["Ga", 0.0, 0.5, 0.1073], ["Ga", 0.1667, 0.8333, 0.1073], ["Ga", 0.0, 0.0, 0.1073], ["Ga", 0.1667, 0.3333, 0.1073], ["Ga", 0.3333, 0.6667, 0.1073], ["Ga", 0.3333, 0.1667, 0.1073], ["Ga", 0.5, 0.5, 0.1073], ["Ga", 0.6667, 0.8333, 0.1073], ["Ga", 0.5, 0.0, 0.1073], ["Ga", 0.6667, 0.3333, 0.1073], ["Ga", 0.8333, 0.6667, 0.1073], ["Ga", 0.8333, 0.1667, 0.1073], ["N", 0.1667, 0.6667, 0.1205], ["N", 0.3333, 1.0, 0.1205], ["N", 0.1667, 0.1667, 0.1205], ["N", 0.3333, 0.5, 0.1205], ["N", 0.5, 0.8333, 0.1205], ["N", 0.5, 0.3333, 0.1205], ["N", 0.6667, 0.6667, 0.1205], ["N", 0.8333, 1.0, 0.1205], ["N", 0.6667, 0.1667, 0.1205], ["N", 0.8333, 0.5, 0.1205], ["N", 0.0, 0.8333, 0.1205], ["N", 1.0, 0.3333, 0.1205], ["Ga", 0.1667, 0.6667, 0.1609], ["Ga", 0.3333, 1.0, 0.1609], ["Ga", 0.1667, 0.1667, 0.1609], ["Ga", 0.3333, 0.5, 0.1609], ["Ga", 0.5, 0.8333, 0.1609], ["Ga", 0.5, 0.3333, 0.1609], ["Ga", 0.6667, 0.6667, 0.1609], ["Ga", 0.8333, 1.0, 0.1609], ["Ga", 0.6667, 0.1667, 0.1609], ["Ga", 0.8333, 0.5, 0.1609], ["Ga", 0.0, 0.8333, 0.1609], ["Ga", 1.0, 0.3333, 0.1609], ["N", 0.0, 0.5, 0.1741], ["N", 0.1667, 0.8333, 0.1741], ["N", 0.0, 0.0, 0.1741], ["N", 0.1667, 0.3333, 0.1741], ["N", 0.3333, 0.6667, 0.1741], ["N", 0.3333, 0.1667, 0.1741], ["N", 0.5, 0.5, 0.1741], ["N", 0.6667, 0.8333, 0.1741], ["N", 0.5, 0.0, 0.1741], ["N", 0.6667, 0.3333, 0.1741], ["N", 0.8333, 0.6667, 0.1741], ["N", 0.8333, 0.1667, 0.1741], ["Ga", 0.0, 0.5, 0.2146], ["Ga", 0.1667, 0.8333, 0.2146], ["Ga", 0.0, 0.0, 0.2146], ["Ga", 0.1667, 0.3333, 0.2146], ["Ga", 0.3333, 0.6667, 0.2146], ["Ga", 0.3333, 0.1667, 0.2146], ["Ga", 0.5, 0.5, 0.2146], ["Ga", 0.6667, 0.8333, 0.2146], ["Ga", 0.5, 0.0, 0.2146], ["Ga", 0.6667, 0.3333, 0.2146], ["Ga", 0.8333, 0.6667, 0.2146], ["Ga", 0.8333, 0.1667, 0.2146], ["N", 0.1667, 0.6667, 0.2278], ["N", 0.3333, 1.0, 0.2278], ["N", 0.1667, 0.1667, 0.2278], ["N", 0.3333, 0.5, 0.2278], ["N", 0.5, 0.8333, 0.2278], ["N", 0.5, 0.3333, 0.2278], ["N", 0.6667, 0.6667, 0.2278], ["N", 0.8333, 1.0, 0.2278], ["N", 0.6667, 0.1667, 0.2278], ["N", 0.8333, 0.5, 0.2278], ["N", 0.0, 0.8333, 0.2278], ["N", 1.0, 0.3333, 0.2278], ["H", 0.3333, 1.0, 0.2488], ["H", 0.1667, 0.1667, 0.2488], ["H", 0.3333, 0.5, 0.2488], ["H", 0.5, 0.8333, 0.2488], ["H", 0.6667, 0.6667, 0.2488], ["H", 0.6667, 0.1667, 0.2488], ["H", 0.8333, 0.5, 0.2488], ["H", 0.0, 0.8333, 0.2488], ["H", 1.0, 0.3333, 0.2488], ["O", 0.2062, 0.3288, 0.8501], ["O", 0.25, 0.1179, 0.7583], ["Ga", 0.7305, 0.3179, 0.7547], ["N", 0.8838, 0.0868, 0.7252], ["O", 0.8527, 0.1869, 0.6199], ["O", 0.6653, 0.8228, 0.6162], ["Ga", 0.8681, 0.9349, 0.7474], ["Er", 0.6381, 0.9913, 0.6473], ["Ga", 0.15, 0.5134, 0.9007], ["O", 0.6547, 0.8381, 0.9581], ["O", 0.699, 0.8849, 0.7649], ["O", 0.9162, 0.6387, 0.7052], ["O", 0.8308, 0.6762, 0.6158], ["Ga", 0.8533, 0.1952, 0.8935], ["Ga", 0.0308, 0.1828, 0.8493], ["O", 0.9998, 0.517, 0.9639], ["Ga", 0.4967, 0.6537, 0.6321], ["Ga", 0.0006, 0.8448, 0.9495], ["O", 0.7119, 0.3454, 0.9607], ["Er", 0.8128, 0.3071, 0.8193], ["N", 0.4783, 0.8874, 0.7125], ["N", 0.9441, 0.8233, 0.7547], ["Ga", 0.3876, 0.7463, 0.6844], ["O", 0.6728, 0.1323, 0.6824], ["N", 0.166, 0.8461, 0.9619], ["Ga", 0.3705, 0.9776, 0.7019], ["N", 0.4762, 0.4813, 0.8657], ["O", 0.3349, 0.1693, 0.9603], ["Ga", 0.6711, 0.039, 0.7153], ["O", 0.0079, 0.3364, 0.9091], ["Ga", 0.7757, 0.6903, 0.6983], ["O", 0.5196, 0.0339, 0.8592], ["O", 0.3635, 0.4519, 0.6788], ["Ga", 0.0006, 0.1506, 0.6354], ["Ga", 0.9715, 0.2705, 0.748], ["O", 0.7955, 0.584, 0.8531], ["Ga", 0.346, 0.9823, 0.6308], ["O", 0.1955, 0.8182, 0.6165], ["Er", 0.227, 0.8706, 0.7837], ["N", 0.5027, 0.0139, 0.9601], ["Ga", 0.6769, 0.5686, 0.8797], ["N", 0.4188, 0.1648, 0.6999], ["Ga", 0.6735, 0.1727, 0.9478], ["O", 0.3725, 0.3752, 0.7373], ["Ga", 0.3212, 0.3023, 0.876], ["O", 0.1236, 0.8179, 0.8606], ["Ga", 0.6083, 0.2617, 0.6891], ["N", 0.5075, 0.4964, 0.621], ["O", 0.3185, 0.8053, 0.8204], ["Ga", 0.607, 0.6875, 0.7592], ["Ga", 0.4037, 0.2208, 0.7352], ["O", 0.4244, 0.642, 0.7629], ["O", 0.321, 0.6066, 0.713], ["N", 0.882, 0.0488, 0.9117], ["O", 0.9793, 0.9861, 0.6176], ["O", 0.7357, 0.3646, 0.7172], ["Ga", 0.5057, 0.8986, 0.8356], ["O", 0.277, 0.5335, 0.8139], ["Ga", 0.4246, 0.2071, 0.8244], ["Ga", 0.8654, 0.6755, 0.7808], ["Ga", 0.1639, 0.6734, 0.9501], ["O", 0.5929, 0.377, 0.6634], ["Ga", 0.7126, 0.8729, 0.917], ["O", 0.1235, 0.2907, 0.9628], ["O", 0.682, 0.1614, 0.9092], ["N", 0.077, 0.6305, 0.9146], ["Ga", 0.5083, 0.0054, 0.8949], ["O", 0.2626, 0.621, 0.8715], ["Ga", 0.6132, 0.9943, 0.7759], ["Ga", 0.2154, 0.6312, 0.836], ["Ga", 0.1778, 0.998, 0.8465], ["O", 0.8855, 0.2146, 0.8547], ["Ga", 0.3804, 0.4633, 0.8304], ["Ga", 0.8751, 0.3701, 0.6342], ["Ga", 0.2411, 0.5359, 0.777], ["O", 0.331, 0.1335, 0.6197], ["O", 0.6729, 0.6205, 0.7869], ["N", 0.6301, 0.6551, 0.7217], ["Er", 0.1464, 0.4265, 0.6859], ["O", 0.614, 0.3031, 0.8185], ["O", 0.2161, 0.8614, 0.7235], ["Ga", 0.3313, 0.0078, 0.9481], ["O", 0.2739, 0.0374, 0.8136], ["Ga", 0.9707, 0.6667, 0.8407], ["Ga", 0.9087, 0.4666, 0.7007], ["Ga", 0.9637, 0.1438, 0.9465], ["Ga", 0.6831, 0.5168, 0.6362], ["Ga", 0.2788, 0.2858, 0.772], ["O", 0.3462, 0.1642, 0.8598], ["N", 0.4046, 0.3534, 0.8031], ["O", 0.3815, 0.9322, 0.6642], ["O", 0.5515, 0.2905, 0.7611], ["Ga", 0.6668, 0.6039, 0.9375], ["O", 0.5292, 0.7615, 0.8519], ["Ga", 0.5996, 0.4225, 0.7903], ["N", 0.942, 0.3978, 0.6687], ["O", 0.0284, 0.5128, 0.6142], ["O", 0.018, 0.5284, 0.8338], ["N", 0.8392, 0.6697, 0.9583], ["Ga", 0.1862, 0.6551, 0.6309], ["O", 0.8387, 0.9901, 0.6589], ["O", 0.2096, 0.2016, 0.9058], ["Er", 0.3611, 0.3029, 0.6514], ["O", 0.665, 0.1238, 0.747], ["O", 0.3435, 0.6581, 0.6148], ["Ga", 0.4536, 0.6403, 0.8822], ["O", 0.1426, 0.3403, 0.7689], ["O", 0.0411, 0.8856, 0.9121], ["O", 0.5269, 0.769, 0.6612], ["N", 0.6431, 0.6896, 0.9047], ["O", 0.7259, 0.3777, 0.6174], ["O", 0.9855, 0.9964, 0.963], ["O", 0.0067, 0.7533, 0.8066], ["O", 0.8219, 0.1586, 0.9635], ["O", 0.5132, 0.4983, 0.9603], ["Ga", 0.0352, 0.8123, 0.7223], ["O", 0.7198, 0.4951, 0.9136], ["Ga", 0.9517, 0.0503, 0.691], ["Ga", 0.8633, 0.5187, 0.9396], ["O", 0.5116, 0.0099, 0.6147], ["O", 0.3309, 0.9562, 0.9103], ["Ga", 0.3656, 0.758, 0.7426], ["O", 0.9457, 0.8835, 0.6986], ["N", 0.3256, 0.6743, 0.9609], ["O", 0.4274, 0.9081, 0.7683], ["O", 0.3175, 0.511, 0.9104], ["O", 0.1653, 0.2972, 0.6198], ["O", 0.648, 0.0396, 0.8117], ["Ga", 0.4838, 0.8328, 0.949], ["Er", 0.3112, 0.3589, 0.9394], ["N", 0.025, 0.0184, 0.8569], ["O", 0.7397, 0.6795, 0.6611], ["O", 0.5377, 0.8678, 0.9113], ["O", 0.1925, 0.6593, 0.7636], ["Ga", 0.0369, 0.0347, 0.8957], ["O", 0.868, 0.2883, 0.7762], ["O", 0.094, 0.1957, 0.671], ["Ga", 0.8243, 0.8283, 0.6352], ["Ga", 0.1488, 0.807, 0.898], ["Ga", 0.4429, 0.5277, 0.713], ["O", 0.7971, 0.4799, 0.78], ["O", 0.2175, 0.6368, 0.6666], ["O", 0.0175, 0.41, 0.7228]]}, "structure_after_r2scan": {"lattice_angstrom": [[9.567, 5.524, 0.0], [-9.567, 5.524, 0.0], [0.0, 0.0, 48.421]], "sites_fractional": [["Ga", 0.0057, 0.5005, 0.5767], ["Ga", 0.1702, 0.829, 0.5784], ["Ga", 0.0024, 0.9965, 0.58], ["Ga", 0.1701, 0.3287, 0.5823], ["Ga", 0.3382, 0.6633, 0.5769], ["Ga", 0.3353, 0.1608, 0.5812], ["Ga", 0.5022, 0.4958, 0.5816], ["Ga", 0.6693, 0.8303, 0.5782], ["Ga", 0.5059, 1.0, 0.5778], ["Ga", 0.6756, 0.3366, 0.5803], ["Ga", 0.8356, 0.6654, 0.5789], ["Ga", 0.8381, 0.1677, 0.5803], ["N", 0.1726, 0.6661, 0.5647], ["N", 0.3363, 0.9978, 0.5661], ["N", 0.17, 0.1626, 0.5673], ["N", 0.3348, 0.4928, 0.5666], ["N", 0.5044, 0.8326, 0.5653], ["N", 0.5033, 0.3291, 0.5679], ["N", 0.6667, 0.6626, 0.5657], ["N", 0.8363, 0.0003, 0.5667], ["N", 0.6736, 0.1695, 0.5666], ["N", 0.8386, 0.5016, 0.5652], ["N", 0.0044, 0.8323, 0.5665], ["N", 0.0054, 0.3307, 0.5666], ["Ga", 0.1675, 0.667, 0.525], ["Ga", 0.3335, 0.0004, 0.5259], ["Ga", 0.1674, 0.1665, 0.5267], ["Ga", 0.3333, 0.4976, 0.5263], ["Ga", 0.5008, 0.8334, 0.5253], ["Ga", 0.5003, 0.3329, 0.5269], ["Ga", 0.666, 0.6654, 0.5259], ["Ga", 0.8338, 0.0005, 0.5261], ["Ga", 0.6684, 0.168, 0.526], ["Ga", 0.8335, 0.5004, 0.5254], ["Ga", 0.0004, 0.8334, 0.526], ["Ga", 0.0012, 0.3323, 0.5262], ["N", 0.0, 0.5, 0.5126], ["N", 0.1667, 0.8333, 0.5126], ["N", 0.0, 0.0, 0.5126], ["N", 0.1667, 0.3333, 0.5126], ["N", 0.3333, 0.6667, 0.5126], ["N", 0.3333, 0.1667, 0.5126], ["N", 0.5, 0.5, 0.5126], ["N", 0.6667, 0.8333, 0.5126], ["N", 0.5, 0.0, 0.5126], ["N", 0.6667, 0.3333, 0.5126], ["N", 0.8333, 0.6667, 0.5126], ["N", 0.8333, 0.1667, 0.5126], ["Ga", 0.0, 0.5, 0.4722], ["Ga", 0.1667, 0.8333, 0.4722], ["Ga", 0.0, 0.0, 0.4722], ["Ga", 0.1667, 0.3333, 0.4722], ["Ga", 0.3333, 0.6667, 0.4722], ["Ga", 0.3333, 0.1667, 0.4722], ["Ga", 0.5, 0.5, 0.4722], ["Ga", 0.6667, 0.8333, 0.4722], ["Ga", 0.5, 0.0, 0.4722], ["Ga", 0.6667, 0.3333, 0.4722], ["Ga", 0.8333, 0.6667, 0.4722], ["Ga", 0.8333, 0.1667, 0.4722], ["N", 0.1667, 0.6667, 0.459], ["N", 0.3333, 1.0, 0.459], ["N", 0.1667, 0.1667, 0.459], ["N", 0.3333, 0.5, 0.459], ["N", 0.5, 0.8333, 0.459], ["N", 0.5, 0.3333, 0.459], ["N", 0.6667, 0.6667, 0.459], ["N", 0.8333, 1.0, 0.459], ["N", 0.6667, 0.1667, 0.459], ["N", 0.8333, 0.5, 0.459], ["N", 0.0, 0.8333, 0.459], ["N", 1.0, 0.3333, 0.459], ["Ga", 0.1667, 0.6667, 0.4185], ["Ga", 0.3333, 1.0, 0.4185], ["Ga", 0.1667, 0.1667, 0.4185], ["Ga", 0.3333, 0.5, 0.4185], ["Ga", 0.5, 0.8333, 0.4185], ["Ga", 0.5, 0.3333, 0.4185], ["Ga", 0.6667, 0.6667, 0.4185], ["Ga", 0.8333, 1.0, 0.4185], ["Ga", 0.6667, 0.1667, 0.4185], ["Ga", 0.8333, 0.5, 0.4185], ["Ga", 0.0, 0.8333, 0.4185], ["Ga", 1.0, 0.3333, 0.4185], ["N", 0.0, 0.5, 0.4053], ["N", 0.1667, 0.8333, 0.4053], ["N", 0.0, 0.0, 0.4053], ["N", 0.1667, 0.3333, 0.4053], ["N", 0.3333, 0.6667, 0.4053], ["N", 0.3333, 0.1667, 0.4053], ["N", 0.5, 0.5, 0.4053], ["N", 0.6667, 0.8333, 0.4053], ["N", 0.5, 0.0, 0.4053], ["N", 0.6667, 0.3333, 0.4053], ["N", 0.8333, 0.6667, 0.4053], ["N", 0.8333, 0.1667, 0.4053], ["Ga", 0.0, 0.5, 0.3649], ["Ga", 0.1667, 0.8333, 0.3649], ["Ga", 0.0, 0.0, 0.3649], ["Ga", 0.1667, 0.3333, 0.3649], ["Ga", 0.3333, 0.6667, 0.3649], ["Ga", 0.3333, 0.1667, 0.3649], ["Ga", 0.5, 0.5, 0.3649], ["Ga", 0.6667, 0.8333, 0.3649], ["Ga", 0.5, 0.0, 0.3649], ["Ga", 0.6667, 0.3333, 0.3649], ["Ga", 0.8333, 0.6667, 0.3649], ["Ga", 0.8333, 0.1667, 0.3649], ["N", 0.1667, 0.6667, 0.3517], ["N", 0.3333, 1.0, 0.3517], ["N", 0.1667, 0.1667, 0.3517], ["N", 0.3333, 0.5, 0.3517], ["N", 0.5, 0.8333, 0.3517], ["N", 0.5, 0.3333, 0.3517], ["N", 0.6667, 0.6667, 0.3517], ["N", 0.8333, 1.0, 0.3517], ["N", 0.6667, 0.1667, 0.3517], ["N", 0.8333, 0.5, 0.3517], ["N", 0.0, 0.8333, 0.3517], ["N", 1.0, 0.3333, 0.3517], ["H", 0.3333, 1.0, 0.3306], ["H", 0.1667, 0.1667, 0.3306], ["H", 0.3333, 0.5, 0.3306], ["H", 0.5, 0.8333, 0.3306], ["H", 0.6667, 0.6667, 0.3306], ["H", 0.6667, 0.1667, 0.3306], ["H", 0.8333, 0.5, 0.3306], ["H", 0.0, 0.8333, 0.3306], ["H", 1.0, 0.3333, 0.3306], ["Ga", 0.9926, 0.501, 0.0022], ["Ga", 0.1614, 0.8358, 0.0015], ["Ga", 0.996, 0.0038, 0.0007], ["Ga", 0.1555, 0.3302, 0.0005], ["Ga", 0.3266, 0.6675, 0.9995], ["Ga", 0.3307, 0.1693, 0.9992], ["Ga", 0.4981, 0.5023, 0.9988], ["Ga", 0.6641, 0.8369, 0.9976], ["Ga", 0.4955, 0.0034, 0.0004], ["Ga", 0.6677, 0.3385, 0.999], ["Ga", 0.8276, 0.6664, 0.9985], ["Ga", 0.8271, 0.1677, 0.0014], ["N", 0.1613, 0.6681, 0.0145], ["N", 0.3297, 0.0034, 0.0137], ["N", 0.1643, 0.168, 0.0134], ["N", 0.3277, 0.4977, 0.012], ["N", 0.4985, 0.8359, 0.0127], ["N", 0.499, 0.3355, 0.0122], ["N", 0.6627, 0.6701, 0.012], ["N", 0.828, 0.0009, 0.0131], ["N", 0.6624, 0.1701, 0.0134], ["N", 0.8269, 0.503, 0.014], ["N", 0.9923, 0.8345, 0.0133], ["N", 0.9936, 0.3337, 0.014], ["Ga", 0.1666, 0.6672, 0.054], ["Ga", 0.3331, 0.0007, 0.0537], ["Ga", 0.1668, 0.1667, 0.0536], ["Ga", 0.3329, 0.4998, 0.0529], ["Ga", 0.5004, 0.8337, 0.053], ["Ga", 0.5002, 0.3336, 0.0529], ["Ga", 0.6665, 0.6676, 0.0527], ["Ga", 0.832, 0.9992, 0.0535], ["Ga", 0.6659, 0.1674, 0.0536], ["Ga", 0.832, 0.5006, 0.0538], ["Ga", 0.9985, 0.8329, 0.0535], ["Ga", 0.9995, 0.3334, 0.0541], ["N", 0.0, 0.5, 0.0669], ["N", 0.1667, 0.8333, 0.0669], ["N", 0.0, 0.0, 0.0669], ["N", 0.1667, 0.3333, 0.0669], ["N", 0.3333, 0.6667, 0.0669], ["N", 0.3333, 0.1667, 0.0669], ["N", 0.5, 0.5, 0.0669], ["N", 0.6667, 0.8333, 0.0669], ["N", 0.5, 0.0, 0.0669], ["N", 0.6667, 0.3333, 0.0669], ["N", 0.8333, 0.6667, 0.0669], ["N", 0.8333, 0.1667, 0.0669], ["Ga", 0.0, 0.5, 0.1073], ["Ga", 0.1667, 0.8333, 0.1073], ["Ga", 0.0, 0.0, 0.1073], ["Ga", 0.1667, 0.3333, 0.1073], ["Ga", 0.3333, 0.6667, 0.1073], ["Ga", 0.3333, 0.1667, 0.1073], ["Ga", 0.5, 0.5, 0.1073], ["Ga", 0.6667, 0.8333, 0.1073], ["Ga", 0.5, 0.0, 0.1073], ["Ga", 0.6667, 0.3333, 0.1073], ["Ga", 0.8333, 0.6667, 0.1073], ["Ga", 0.8333, 0.1667, 0.1073], ["N", 0.1667, 0.6667, 0.1205], ["N", 0.3333, 1.0, 0.1205], ["N", 0.1667, 0.1667, 0.1205], ["N", 0.3333, 0.5, 0.1205], ["N", 0.5, 0.8333, 0.1205], ["N", 0.5, 0.3333, 0.1205], ["N", 0.6667, 0.6667, 0.1205], ["N", 0.8333, 1.0, 0.1205], ["N", 0.6667, 0.1667, 0.1205], ["N", 0.8333, 0.5, 0.1205], ["N", 0.0, 0.8333, 0.1205], ["N", 1.0, 0.3333, 0.1205], ["Ga", 0.1667, 0.6667, 0.1609], ["Ga", 0.3333, 1.0, 0.1609], ["Ga", 0.1667, 0.1667, 0.1609], ["Ga", 0.3333, 0.5, 0.1609], ["Ga", 0.5, 0.8333, 0.1609], ["Ga", 0.5, 0.3333, 0.1609], ["Ga", 0.6667, 0.6667, 0.1609], ["Ga", 0.8333, 1.0, 0.1609], ["Ga", 0.6667, 0.1667, 0.1609], ["Ga", 0.8333, 0.5, 0.1609], ["Ga", 0.0, 0.8333, 0.1609], ["Ga", 1.0, 0.3333, 0.1609], ["N", 0.0, 0.5, 0.1741], ["N", 0.1667, 0.8333, 0.1741], ["N", 0.0, 0.0, 0.1741], ["N", 0.1667, 0.3333, 0.1741], ["N", 0.3333, 0.6667, 0.1741], ["N", 0.3333, 0.1667, 0.1741], ["N", 0.5, 0.5, 0.1741], ["N", 0.6667, 0.8333, 0.1741], ["N", 0.5, 0.0, 0.1741], ["N", 0.6667, 0.3333, 0.1741], ["N", 0.8333, 0.6667, 0.1741], ["N", 0.8333, 0.1667, 0.1741], ["Ga", 0.0, 0.5, 0.2146], ["Ga", 0.1667, 0.8333, 0.2146], ["Ga", 0.0, 0.0, 0.2146], ["Ga", 0.1667, 0.3333, 0.2146], ["Ga", 0.3333, 0.6667, 0.2146], ["Ga", 0.3333, 0.1667, 0.2146], ["Ga", 0.5, 0.5, 0.2146], ["Ga", 0.6667, 0.8333, 0.2146], ["Ga", 0.5, 0.0, 0.2146], ["Ga", 0.6667, 0.3333, 0.2146], ["Ga", 0.8333, 0.6667, 0.2146], ["Ga", 0.8333, 0.1667, 0.2146], ["N", 0.1667, 0.6667, 0.2278], ["N", 0.3333, 1.0, 0.2278], ["N", 0.1667, 0.1667, 0.2278], ["N", 0.3333, 0.5, 0.2278], ["N", 0.5, 0.8333, 0.2278], ["N", 0.5, 0.3333, 0.2278], ["N", 0.6667, 0.6667, 0.2278], ["N", 0.8333, 1.0, 0.2278], ["N", 0.6667, 0.1667, 0.2278], ["N", 0.8333, 0.5, 0.2278], ["N", 0.0, 0.8333, 0.2278], ["N", 1.0, 0.3333, 0.2278], ["H", 0.3333, 1.0, 0.2488], ["H", 0.1667, 0.1667, 0.2488], ["H", 0.3333, 0.5, 0.2488], ["H", 0.5, 0.8333, 0.2488], ["H", 0.6667, 0.6667, 0.2488], ["H", 0.6667, 0.1667, 0.2488], ["H", 0.8333, 0.5, 0.2488], ["H", 0.0, 0.8333, 0.2488], ["H", 1.0, 0.3333, 0.2488], ["O", 0.1828, 0.3145, 0.8508], ["O", 0.2317, 0.1073, 0.7581], ["Ga", 0.7133, 0.3074, 0.7557], ["N", 0.8659, 0.077, 0.7261], ["O", 0.8503, 0.186, 0.6202], ["O", 0.6603, 0.8207, 0.6169], ["Ga", 0.849, 0.9227, 0.7478], ["Er", 0.6304, 0.985, 0.6487], ["Ga", 0.1296, 0.4996, 0.903], ["O", 0.6431, 0.8362, 0.9584], ["O", 0.6802, 0.8727, 0.7654], ["O", 0.9027, 0.6314, 0.7062], ["O", 0.8252, 0.6747, 0.6164], ["Ga", 0.8332, 0.1837, 0.8931], ["Ga", 0.0073, 0.1686, 0.8486], ["O", 0.9906, 0.517, 0.9647], ["Ga", 0.4932, 0.6528, 0.6327], ["Ga", 0.9882, 0.8458, 0.9496], ["O", 0.7041, 0.3457, 0.9606], ["Er", 0.7982, 0.3058, 0.8192], ["N", 0.4639, 0.8769, 0.7137], ["N", 0.9235, 0.8099, 0.755], ["Ga", 0.379, 0.7387, 0.6854], ["O", 0.6609, 0.1221, 0.6834], ["N", 0.1537, 0.8458, 0.962], ["Ga", 0.3577, 0.9682, 0.7027], ["N", 0.4522, 0.4685, 0.8669], ["O", 0.3274, 0.1681, 0.9603], ["Ga", 0.6559, 0.0298, 0.7167], ["O", 0.9856, 0.319, 0.912], ["Ga", 0.7626, 0.6833, 0.6994], ["O", 0.4918, 0.0226, 0.859], ["O", 0.3486, 0.4423, 0.6787], ["Ga", 0.9948, 0.1486, 0.6361], ["Ga", 0.9549, 0.2602, 0.7487], ["O", 0.7725, 0.5791, 0.8529], ["Ga", 0.3449, 0.9817, 0.6316], ["O", 0.1952, 0.8175, 0.6168], ["Er", 0.2081, 0.8506, 0.7857], ["N", 0.4939, 0.0155, 0.9603], ["Ga", 0.6544, 0.5589, 0.8801], ["N", 0.4082, 0.1555, 0.7009], ["Ga", 0.6641, 0.173, 0.9473], ["O", 0.3557, 0.3653, 0.7377], ["Ga", 0.298, 0.287, 0.8763], ["O", 0.1018, 0.8053, 0.861], ["Ga", 0.5965, 0.2534, 0.6897], ["N", 0.5036, 0.4949, 0.6213], ["O", 0.2931, 0.7879, 0.8216], ["Ga", 0.588, 0.6755, 0.7596], ["Ga", 0.3874, 0.2107, 0.7357], ["O", 0.406, 0.6314, 0.764], ["O", 0.3058, 0.596, 0.7135], ["N", 0.8627, 0.0393, 0.9109], ["O", 0.9743, 0.9842, 0.6183], ["O", 0.7243, 0.3549, 0.718], ["Ga", 0.4823, 0.8858, 0.8363], ["O", 0.2552, 0.5198, 0.8148], ["Ga", 0.4065, 0.192, 0.8248], ["Ga", 0.8463, 0.6635, 0.7813], ["Ga", 0.1518, 0.6728, 0.9506], ["O", 0.5816, 0.3686, 0.6636], ["Ga", 0.6949, 0.8646, 0.9168], ["O", 0.121, 0.2935, 0.9624], ["O", 0.6648, 0.1574, 0.9086], ["N", 0.0569, 0.6202, 0.9155], ["Ga", 0.4897, 0.9986, 0.8947], ["O", 0.2334, 0.5995, 0.8725], ["Ga", 0.5924, 0.9797, 0.7768], ["Ga", 0.1893, 0.6131, 0.837], ["Ga", 0.1572, 0.9848, 0.8462], ["O", 0.8674, 0.2091, 0.8547], ["Ga", 0.3559, 0.4461, 0.8311], ["Ga", 0.8708, 0.3684, 0.6347], ["Ga", 0.223, 0.5232, 0.7776], ["O", 0.3301, 0.133, 0.6201], ["O", 0.6539, 0.6081, 0.7873], ["N", 0.613, 0.6439, 0.7221], ["Er", 0.1342, 0.4208, 0.6866], ["O", 0.5964, 0.2911, 0.8192], ["O", 0.2015, 0.8496, 0.7235], ["Ga", 0.3201, 0.0044, 0.9482], ["O", 0.2557, 0.0225, 0.8137], ["Ga", 0.948, 0.6561, 0.8411], ["Ga", 0.8973, 0.4597, 0.7017], ["Ga", 0.9585, 0.1565, 0.9437], ["Ga", 0.6778, 0.5134, 0.6371], ["Ga", 0.2619, 0.2742, 0.7723], ["O", 0.3232, 0.1506, 0.86], ["N", 0.3849, 0.3391, 0.804], ["O", 0.3752, 0.9271, 0.6648], ["O", 0.5361, 0.2846, 0.7615], ["Ga", 0.6542, 0.5983, 0.9378], ["O", 0.5047, 0.7526, 0.8544], ["Ga", 0.5803, 0.4111, 0.7913], ["N", 0.9324, 0.3944, 0.6694], ["O", 0.0262, 0.5104, 0.6146], ["O", 0.9913, 0.514, 0.8344], ["N", 0.8287, 0.668, 0.9583], ["Ga", 0.1833, 0.6533, 0.6314], ["O", 0.8278, 0.9837, 0.6594], ["O", 0.1876, 0.1911, 0.9066], ["Er", 0.3577, 0.3057, 0.6502], ["O", 0.6445, 0.1122, 0.7484], ["O", 0.3407, 0.6568, 0.6151], ["Ga", 0.4299, 0.6255, 0.8835], ["O", 0.1244, 0.3273, 0.7697], ["O", 0.0214, 0.8751, 0.9118], ["O", 0.5203, 0.7655, 0.6621], ["N", 0.6218, 0.6796, 0.9053], ["O", 0.7224, 0.3771, 0.6176], ["O", 0.9785, 0.0016, 0.9621], ["O", 0.9891, 0.7417, 0.8071], ["O", 0.8142, 0.1597, 0.9628], ["O", 0.4996, 0.4919, 0.9603], ["Ga", 0.0221, 0.8059, 0.7233], ["O", 0.7071, 0.4915, 0.9137], ["Ga", 0.9377, 0.0453, 0.692], ["Ga", 0.8562, 0.5198, 0.9392], ["O", 0.5109, 0.0076, 0.6156], ["O", 0.3127, 0.9474, 0.9106], ["Ga", 0.3461, 0.7464, 0.7433], ["O", 0.9326, 0.8782, 0.6996], ["N", 0.3156, 0.68, 0.9613], ["O", 0.4062, 0.8945, 0.7694], ["O", 0.2978, 0.502, 0.9127], ["O", 0.1634, 0.2927, 0.6202], ["O", 0.6246, 0.022, 0.8127], ["Ga", 0.4746, 0.8348, 0.9493], ["Er", 0.3018, 0.3474, 0.9393], ["N", 0.0039, 0.0057, 0.8564], ["O", 0.7314, 0.6742, 0.6619], ["O", 0.5238, 0.8663, 0.9117], ["O", 0.1727, 0.6459, 0.7645], ["Ga", 0.0153, 0.0224, 0.8953], ["O", 0.852, 0.2783, 0.7772], ["O", 0.0783, 0.1944, 0.672], ["Ga", 0.8185, 0.8255, 0.6363], ["Ga", 0.1293, 0.7969, 0.8983], ["Ga", 0.4266, 0.5158, 0.7132], ["O", 0.7809, 0.4678, 0.7817], ["O", 0.2107, 0.6292, 0.6668], ["O", 0.0058, 0.4003, 0.7232]]}, "definitions": "The barrier for holes is the channel's valence edge less the insulator's, and that for electrons is the insulator's conduction edge less the channel's. By our own rule, the glass's valence edge passes over one filled level for every 20 anions, which in oxides usually puts it 0.2 to 0.7 eV under the highest, and with nitrogen can put it further. Its conduction edge passes over up to as many empty levels that are spread over fewer than ten atoms.", "run_times": ["r²SCAN and HSE06 on the channel's crystal in our DFT code (4 atoms): 11 s on 16 vCPUs (Intel Xeon).", "melt, quench and vibrations of the glass with PET-MAD, 6 runs (123 atoms): 2,639 to 4,099 s each on 4 vCPUs (AMD EPYC).", "r²SCAN relaxation of the glass in our DFT code, 6 runs (123 atoms): 236 to 923 s each on 16 vCPUs (Intel Xeon).", "levels of the glass in our DFT code, once with HSE06 and twice with dielectric-dependent PBE0, 6 runs (123 atoms): 401 to 797 s each on 16 vCPUs (AMD EPYC, Intel Xeon).", "melt and quench of the insulator on the channel with PET-MAD, 10 runs (311 atoms): 807 to 2,038 s each on 16 vCPUs (AMD EPYC, Intel Xeon).", "r²SCAN relaxation of the stack in our DFT code, 10 runs (401 atoms): 485 to 1,051 s each on 16 vCPUs (AMD EPYC, Intel Xeon)."]}